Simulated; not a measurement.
{"formula": "HgInF", "space_group": "P4/nmm", "property": "electric field gradients and quadrupole couplings", "method": {"name": "r²SCAN", "program": "dft", "known_error": "These runs use's own PAW data, which differ from the ground state's."}, "notes": ["The gradients are for atoms at rest. Vzz is the tensor's principal value of largest size. A coupling is the size of eQVzz/h, for the isotope's tabulated quadrupole moment Q (Stone, IAEA, INDC(NDS)-0833, 2021).", "Spin–orbit coupling is left out, which can move the gradients at and beside Hg and In. In our tests it moved some heavy elements' by next to nothing, and Bi's in Bi₂Se₃ by over half.", "We haven't compared a gradient at Hg with measurement, so the known error doesn't cover it."], "caution": "Some of these results are doubtful; see the notes after them.", "structure": {"origin_choice": 2, "cell": {"a": 3.903, "c": 8.559}, "sites": [["Hg", "2c", 0.25, 0.25, 0.3905], ["In", "2c", 0.25, 0.25, 0.8312], ["F", "2a", 0.75, 0.25, 0]], "relaxed_in": "r²SCAN", "starting_structure": "a calculated one from the Alexandria database"}, "values": {"sites": {"Hg": {"Vzz_1e21_V_per_m2": 4.47, "asymmetry": 0.0, "Vzz_axis": "along c", "isotope": "201Hg", "quadrupole_coupling_size_MHz": 41.8, "highest_NQR_line_MHz": 20.9}, "In": {"Vzz_1e21_V_per_m2": -5.81, "asymmetry": 0.0, "isotope": "115In", "quadrupole_coupling_size_MHz": 109, "highest_NQR_line_MHz": 18.1}, "F": {"Vzz_1e21_V_per_m2": 0.81, "asymmetry": 0.0}}}, "ground_state": {"method": "r²SCAN", "program": "dft", "energy_above_hull_meV_per_atom": 26, "magnetic_order": "none"}, "notes_on_the_results": {"notes": ["At In and F, a coarser mesh of k-points may change the gradient by up to a quarter, or by 0.04 × 10²¹ V/m² where it is small."]}, "run_times": {"this_property": ["r²SCAN single point with electric field gradients (6 atoms, 3,072 k-points): 22 s on 4 vCPUs (Intel Xeon).", "r²SCAN single point with electric field gradients on a coarser k-mesh as a check (6 atoms, 1,440 k-points): 15 s on 4 vCPUs (Intel Xeon).", "Together these used 2.5 vCPU-minutes."]}}